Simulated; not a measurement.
{"formula": "AuInSb2", "space_group": "P2/m", "property": "Mössbauer parameters", "of": {"nucleus": "197Au"}, "method": {"name": "r²SCAN+rVV10", "program": "dft", "known_error": "Those of linear gold(I) were 11 to 38% too small, and those of square-planar gold(III) up to 1.9 mm/s off, most of all where the measured one is near zero."}, "notes": ["Spin–orbit coupling is left out, which can move the gradients at and beside Au, In and Sb. In our tests it moved some heavy elements' by next to nothing, and Bi's in Bi₂Se₃ by over half.", "The line was fitted to shifts from −1.47 to +2.45 mm/s, so one outside that range may be further off."], "values": {"sites": {"Au": {"isomer_shift_mm_per_s": null, "quadrupole_splitting_mm_per_s": 2.65, "Vzz_1e21_V_per_m2": 24.2, "asymmetry": 0.44, "Vzz_axis": "towards a neighbouring In"}}}, "structure": {"cell": {"a": 4.944, "b": 4.186, "c": 5.26, "beta": 107.33}, "sites": [["Au", "1a", 0, 0, 0], ["In", "1g", 0.5, 0, 0.5], ["Sb", "2n", 0.2321, 0.5, 0.7955]], "relaxed_in": "r²SCAN+rVV10", "starting_structure": "a calculated one from the Alexandria database"}, "ground_state": {"method": "r²SCAN+rVV10", "program": "dft", "energy_above_hull_meV_per_atom": 86, "magnetic_order": "none"}, "notes_on_the_results": {"notes": ["The parameters are for atoms at rest. Velocities are for the γ ray of 77.3 keV. The splitting has the sign of eQVzz, for the ground level's tabulated quadrupole moment Q of +547 mb (Stone, IAEA, INDC(NDS)-0833, 2021).", "At Au the isomer shift comes out as +3.30 mm/s.", "By Löwdin's projections in the DFT code, Au's d orbitals hold 9.60 electrons, and dxy + dx²−y² − (dxz + dyz)/2 − dz² is −0.09, with z along the axis of Vzz. These counts move charge from anions to cations, so they compare only between sites with like neighbours, and to about 0.03 electron. A positive imbalance makes Vzz more positive, but uneven p orbitals, which aren't counted, often outweigh it.", "The isomer shift is against a source in Pt, from the density at the nucleus by a straight line that is fitted to the measured shifts of 12 sites. It misses those by nearly a fifth of their range, so the shift isn't given as a value."]}, "run_times": {"this_property": ["r²SCAN+rVV10 single point with electric field gradients (4 atoms, 9,576 k-points): 1.9 min on 16 vCPUs (Intel Xeon).", "r²SCAN+rVV10 single point with electric field gradients on a coarser k-mesh as a check (4 atoms, 3,640 k-points): 3.8 min on 4 vCPUs (Intel Xeon).", "r²SCAN+rVV10 single point (4 atoms, 2,016 k-points): 20 s on 16 vCPUs (Intel Xeon).", "Together these used 51 vCPU-minutes."]}}